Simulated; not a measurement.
{"formula": "ZnTe", "space_group": "F-43m", "property": "point defect", "of": {"defect": "Al on Zn's site"}, "method": {"name": "HSE06 supercell at one k-point, with the atoms relaxed from where r²SCAN+rVV10 left them after a search in PBEsol, and corrected for its size, with r²SCAN+rVV10's changes of energy in a larger supercell of 128 atoms", "program": "VASP 6.6.1, with our DFT code for the band gap and the permittivities, and pydefect 0.10.1 for the correction", "known_error": "Twenty donors' levels were 0.13 eV from measured ones on average, but the eight deeper than 0.1 eV were 0.3 off and the worst 1.2; those tests had no larger supercell and no relaxation in the hybrid."}, "notes": ["Charges from +1 to −1 were calculated, in a supercell of 54 atoms whose images lie 12.9 Å apart. There, at one mean-value k-point, away from Γ, VASP relaxed ten defect structures with PBEsol, and then, with r²SCAN+rVV10, the best at each charge that the defect held. A relaxation stops, often at its first step in the second functional, once it is predicted to gain under 4 meV more in the first or 8 meV in the second, and that gain is counted. One that runs out of steps may have up to 50 meV left. The size correction (after Kumagai and Oba) uses a static permittivity of 10.3.", "The remaining notes are on the crystal's structure and ground state.", "The gap in r²SCAN+rVV10 is typically 20 to 30% too narrow, by our tests.", "With spin–orbit coupling a gap in r²SCAN+rVV10 is usually too narrow, so it needn't be nearer the real one than the gap without."], "caution": "Some of these results are doubtful; see the notes after them.", "structure": {"cell": {"a": 6.082}, "sites": [["Zn", "4a", 0, 0, 0], ["Te", "4c", 0.25, 0.25, 0.25]], "relaxed_in": "r²SCAN+rVV10", "starting_structure": "a measured one from the Crystallography Open Database"}, "values": {"host_band_gap_eV": 2.32, "stable_charges": [1, -1], "further_charges_may_be_stable": true, "transition_levels": [{"charges": "+1/-1", "above_valence_band_eV": 2.28, "below_conduction_band_eV": 0.04}]}, "ground_state": {"method": "r²SCAN+rVV10", "program": "our DFT code", "energy_above_hull_meV_per_atom": 0, "magnetic_order": "none"}, "notes_on_the_results": {"notes": ["VASP then relaxed the perfect cell and four of the defect's structures in HSE06, on the same lattice but without dispersion forces. The perfect cell's atoms hardly moved. The valence-band top is the perfect cell's highest level, moved by r²SCAN's step from its k-point to the true top, and the gap of 2.3 eV is HSE06's by our DFT code. These values leave out spin–orbit coupling, which narrows the ground state's gap by 0.28 eV.", "With r²SCAN+rVV10, VASP also relaxed the states that are stable or nearly so in a larger supercell, of 128 atoms whose images lie 17.2 Å apart, and corrected them likewise. That changed their energies by 0.00 eV at +1, +0.06 eV at 0 and +0.02 eV at −1. In the larger cell the electron gains nothing by trapping itself. HSE06 wasn't run in that cell, and its energies at those charges are given the same changes.", "As the Fermi level rises through the gap, the defect's charge goes from +1 to −1. (+1/−1) lies 2.28 eV above the valence-band top and 0.04 eV below the conduction-band bottom. It takes more than one electron at once, but there the charge 0 lies 0.03 eV higher by a hydrogen-like estimate, so near that a negative U isn't shown.", "Counting from the valence-band top, the study from r²SCAN+rVV10's energies, in the same gap, has (+1/−1) at 2.20 eV.", "At a charge of +1, it has 4 Te at 2.63 Å, where Zn had 4 Te at 2.63 Å. At a charge of −1, it has 3 Te at 2.79 Å and 3 Zn at 2.97 Å, where Zn had 4 Te at 2.63 Å, and lies 2.0 Å off the site.", "The defect's own relaxation in HSE06 gained 0.01 eV at +1, 0.01 eV at 0 and 0.01 eV at −1.", "At a charge of −1 it has moved so far that it is really an interstitial beside a vacancy. Only the nearest neighbours are listed, so longer bonds may be left out.", "The level (+1/−1) lies so near the conduction-band bottom that the charge −1 may not be stable."]}, "run_times": {"this_property": ["Our DFT code, r²SCAN single point, 2 runs (2 atoms): 4 s (6×6×6 k-mesh) and 5 s (9×9×9 k-mesh) on 4 vCPUs (AMD EPYC).", "Our DFT code, r²SCAN single point with band energies, 3 runs (2 atoms): from 3 s (6×6×6 k-mesh, bands at 9 k-points) to 4 s (6×6×6 k-mesh, bands at 45 k-points) on 4 vCPUs (AMD EPYC), summing to 10 s.", "Our DFT code, HSE06 single point with band energies (2 atoms, 6×6×6 k-mesh, bands at 3 k-points): 14 s on 16 vCPUs (AMD EPYC).", "Our DFT code, r²SCAN DFPT Γ-point phonons, permittivity and Born charges with their ground state (2 atoms, 7×7×7 k-mesh, 7×7×7 k-mesh for the density and further k-points of its own for the field's response): 13 s on 4 vCPUs (AMD EPYC).", "pydefect, finite-size charge corrections, 18 runs: 2 to 3 s each on 4 vCPUs, summing to 49 s.", "Its runs, timed or not, include those on the perfect crystal, and the semilocal search for the defect's structures."]}}